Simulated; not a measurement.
{"fragment": "CCCC", "formula": "C4", "face": "Rh(111)", "about": "Part of a survey of atoms and small clusters of C, B, Si and P, some with N or O, which a precursor or co-reactant might leave in the thermal atomic layer deposition of Rh on itself. The slab was cut from the crystal at rev-vdW-DF2's lattice (a = 3.811 Å), and is 6.6 Å thick, with its lowest 50% of atoms held. In rev-vdW-DF2's tests of this slab with Cl, CO and an adatom, a finer k-mesh than the energies' moved an energy of adsorption by up to 0.01 eV (0.6%), a wider cell (where the site was the same) by 0.04 eV (2.1%), and more held layers by 0.06 eV (3.0%), where the percentages are of those energies' mean size. The clean slab has no moment in rev-vdW-DF2, but r²SCAN+rVV10 has a magnetic state that is 3 meV an atom lower, which isn't used.", "method": "Plane-wave PAW DFT. rev-vdW-DF2 made the structures and vibrations, from starts that learned potentials proposed, and r²SCAN+rVV10, optB88-vdW and RPBE are single points on those structures. optB88-vdW is close kin to rev-vdW-DF2, so their agreement shows little, and RPBE has no dispersion, so it binds large fragments too weakly. A star marks what is adsorbed. Each fragment is alone in its cell on a clean face, where a film that grows is crowded and rough. Energies are electronic, with no zero-point energy unless they say so. The slab is Rh64, with its lowest 32 atoms held, in a cell of 1.01 nm² by 22.5 Å, with a dipole correction. Its k-mesh is 2×2 shifted for structures and 3×3 shifted for energies, which are extrapolated from a Gaussian smearing of 0.2 eV. Each energy had a search for lower electronic states. rev-vdW-DF2's also tested for a magnet, and the other methods have spin only where it found one. Free molecules and solids were relaxed in rev-vdW-DF2 too, in cells and meshes of their own, and each method has one cutoff for them and the slab. Atoms count as bonded within 1.22 times the sum of their covalent radii plus 0.1 Å, and hollows of different stacking aren't told apart. Wavenumbers are with the slab held still, so by the reduced mass the stretch of a bond to one of its atoms is too low, by up to about half where that atom is much the lighter.", "search": "The learned potential PET-MAD relaxed 112 starts, which were made by docking it at random sites. It then tried 64 changes to the lowest. Another learned potential relaxed 144 more starts. DFT relaxed 5 of the proposed structures.", "known_errors": ["Against 9 binding energies of H, O and small molecules on Ru, Rh and Ir, derived from measurements, the mean absolute error was 0.33 eV (29% of the mean size) in rev-vdW-DF2, 0.49 (43%) in r²SCAN+rVV10, 0.33 (29%) in optB88-vdW and 0.29 (25%) in RPBE. In rev-vdW-DF2, all of them were too strong. RPBE's error is mostly that of NH₃ and two alkanes, which it binds too weakly or not at all. In rev-vdW-DF2, 7 differences between them of over 0.2 eV (0.61 on average) were 25% off, and 100% had the right sign. So rev-vdW-DF2 missed our pass mark (0.2 eV and 25%, with differences under 50% off and 85% right in sign). Trends between faces are barely tested. No measured case had a halogen, a precursor or a large ligand, or was on Mo or a compound.", "No measured case had B, Si, P, a bare cluster or a C–C scission, and the error in an energy of formation grows with each atom.", "A random 75 early fragments were searched again, about three times as hard and from another seed. In rev-vdW-DF2 that found a state over 0.1 eV lower (3% of a mean formation energy) in 6 of them, by at most 0.8 eV. The larger ones among them had had about 50 to 65 starts on PET-MAD, where later ones have 112."], "formation_energy_eV": {"reaction": "4 CH4(g) → CCCC* + 8 H2(g)", "rev-vdW-DF2": 6.87, "r²SCAN+rVV10": 7.35, "optB88-vdW": 7.02, "RPBE": 8.18, "range": "1.31 eV, 18% of their mean size (0.48 eV without RPBE)", "signs": "agree"}, "formation_energy_per_atom_eV": {"rev-vdW-DF2": 1.72, "r²SCAN+rVV10": 1.84, "optB88-vdW": 1.75, "RPBE": 2.05}, "in_rev-vdW-DF2": {"bonded": "C to 3 Rh (×2); C to 1 Rh (×2)", "bonds_to_the_slab_Å": {"C1–Rh(s)": [2.02, 2.03, 2.13], "C2–Rh(s)": [2.11], "C3–Rh(s)": [2.12], "C4–Rh(s)": [2.01, 2.02, 2.11]}, "own_bonds_Å": {"C1–C2": 1.36, "C2–C3": 1.34, "C3–C4": 1.37}, "bader_charge_e": -0.85, "bader_charges_e": {"C1": -0.22, "C2": -0.2, "C3": -0.21, "C4": -0.22}, "work_function_eV": {"clean": 5.43, "with_it": 5.35}, "d_band_centre_of_the_bonded_atoms_when_clean_eV": -1.77, "largest_move_of_a_slab_atom_Å": 0.21, "wavenumbers_cm-1": "171 190 229 353 361 379 395 439 463 865 1314 1619", "poses_and_their_eV_above_it_on_the_structures_mesh": [["C to 3 Rh (×2); C to 1 Rh (×2)", 0.0], ["C to 3 Rh (×2); C to 1 Rh (×2)", 0.02], ["C to 3 Rh (×2); C to 1 Rh (×2)", 0.06], ["C to 3 Rh (×2); C to 1 Rh (×2)", 0.44]], "structure_Å": "C1 0.00 0.00 1.39; C2 0.50 1.20 1.81; C3 0.96 2.46 1.76; C4 1.44 3.68 1.35; Rh(s) 0.03 -1.63 0.20; Rh(s) -1.38 0.70 0.09; Rh(s) 1.48 0.68 0.01; Rh(s) -0.06 3.06 0.01; Rh(s) 1.39 5.34 0.20; Rh(s) 2.83 3.01 0.06"}, "run_times": ["a search for a fragment's poses with the learned potential PET-MAD (68 atoms): 402 s on 16 vCPUs (Intel Xeon).", "relaxations with a learned potential, and not DFT (68 atoms): 11 s on one shared H100.", "rev-vdW-DF2 relaxation of a slab, 6 runs (64 to 68 atoms): 27 to 427 s each on 16 vCPUs (AMD EPYC, Intel Xeon).", "rev-vdW-DF2 single point on a slab, with a search for lower electronic states, 3 runs (64 to 68 atoms): 21 to 286 s each on 16 vCPUs (AMD EPYC).", "r²SCAN+rVV10 single point on a slab, with a search for lower electronic states, 2 runs (64 to 68 atoms): 103 to 195 s each on 16 vCPUs (AMD EPYC, Intel Xeon).", "optB88-vdW single point on a slab, with a search for lower electronic states, 2 runs (64 to 68 atoms): 43 to 46 s each on 16 vCPUs (AMD EPYC).", "RPBE single point on a slab, with a search for lower electronic states, 2 runs (64 to 68 atoms): 26 to 59 s each on 16 vCPUs (AMD EPYC, Intel Xeon).", "rev-vdW-DF2 force constants of an adsorbate by finite differences in the DFT code (68 atoms): 337 s on 16 vCPUs (AMD EPYC)."]}